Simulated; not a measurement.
{"formula": "C16H16BrNO3", "space_group": "P-1", "property": "Bader charges", "method": {"name": "r²SCAN+rVV10, with Bader's analysis of the density", "program": "our DFT code", "known_error": "In our tests on over 100 crystals, our DFT code's and VASP's mean charges of an element differed by 0.01 e in the median, and by about 0.3 e at most, in perchlorates, where our DFT code's match a calculation with all the electrons."}, "notes": ["Sites are numbered by element in the order of the structure's list, and are given only where an element's atoms differ by 0.05 e or more.", "A Bader charge is not an oxidation state: in a salt it's usually smaller, and in an alloy it also counts how the atoms share the space.", "Our own script averages the atoms' charges, and gives any maximum of the density on a bond between two like atoms of a non-metal or metalloid to those atoms.", "The remaining notes are on the crystal's structure and ground state.", "In a crystal of molecules, the gap in r²SCAN+rVV10 was typically 35 to 45% narrower than by G₀W₀ in our tests."], "values": {"mean_charges_e": {"C": 0.24, "H": 0.06, "O": -1.16, "N": -1.3, "Br": -0.11}, "charges_of_unlike_sites_e": {"C1": 0.58, "C2": 0.56, "C3": 0.7, "C4": 0.0, "C5": 0.54, "C6": 0.02, "C7": -0.04, "C8": -0.13, "C9": 0.41, "C10": 0.45, "C11": 0.44, "C12": -0.02, "C13": -0.02, "C14": 0.43, "C15": -0.01, "C16": -0.03, "H1": 0.07, "H2": 0.1, "H3": 0.07, "H4": 0.02, "H5": 0.09, "H6": 0.06, "H7": 0.04, "H8": 0.03, "H9": 0.04, "H10": 0.09, "H11": 0.07, "H12": 0.05, "H13": 0.07, "H14": 0.07, "H15": 0.1, "H16": 0.04}, "mean_basin_volumes_Å3": {"C": 10.0, "H": 6.3, "O": 13.4, "N": 15.1, "Br": 36.6}}, "structure": {"cell": {"a": 7.83, "b": 9.721, "c": 10.697, "alpha": 93.02, "beta": 108.8, "gamma": 109.9}, "sites": [["C", "2i", 0.0626, 0.1676, 0.3227], ["C", "2i", 0.0642, 0.2213, 0.4463], ["C", "2i", 0.0977, 0.7728, 0.3912], ["C", "2i", 0.1025, 0.8343, 0.5192], ["C", "2i", 0.106, 0.9462, 0.7681], ["C", "2i", 0.1074, 0.7028, -0.0019], ["C", "2i", 0.1093, 0.7491, 0.1237], ["C", "2i", 0.2364, 0.6371, 0.9904], ["C", "2i", 0.2381, 0.7298, 0.2409], ["C", "2i", 0.2619, 0.4756, 0.5027], ["C", "2i", 0.2622, 0.1034, 0.9829], ["C", "2i", 0.2689, 0.9468, 0.6119], ["C", "2i", 0.2723, 0.0021, 0.7348], ["C", "2i", 0.3594, 0.1583, 0.3277], ["C", "2i", 0.3629, 0.6132, 0.1044], ["C", "2i", 0.365, 0.6614, 0.2295], ["H", "2i", 0.0469, 0.2875, 0.6855], ["H", "2i", 0.008, 0.7193, 0.9085], ["H", "2i", 0.0154, 0.8063, 0.1316], ["H", "2i", 0.1584, 0.5172, 0.5234], ["H", "2i", 0.2165, 0.1288, 0.064], ["H", "2i", 0.2455, 0.4743, 0.3973], ["H", "2i", 0.2909, 0.0403, 0.2826], ["H", "2i", 0.3167, 0.2037, 0.9429], ["H", "2i", 0.377, 0.0592, 0.0192], ["H", "2i", 0.3967, 0.9926, 0.5851], ["H", "2i", 0.4026, 0.0901, 0.8035], ["H", "2i", 0.41, 0.5469, 0.5669], ["H", "2i", 0.4195, 0.172, 0.437], ["H", "2i", 0.4616, 0.5604, 0.0968], ["H", "2i", 0.4695, 0.6504, 0.3197], ["H", "2i", 0.4756, 0.2131, 0.2912], ["O", "2i", 0.0918, 0.9942, 0.8836], ["O", "2i", 0.221, 0.2289, 0.2867], ["O", "2i", 0.231, 0.3296, 0.5346], ["N", "2i", 0.2534, 0.7833, 0.3693], ["Br", "2i", 0.2479, 0.5868, 0.8196]], "relaxed_in": "r²SCAN+rVV10", "starting_structure": "a measured one from the Crystallography Open Database"}, "ground_state": {"method": "r²SCAN+rVV10", "program": "our DFT code", "energy_above_hull_meV_per_atom": 285, "magnetic_order": "none"}, "run_times": {"this_property": ["Our DFT code, r²SCAN+rVV10 single point with Bader charges (74 atoms, 60 k-points): 74 s on 16 vCPUs (Intel Xeon)."]}}